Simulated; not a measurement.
{"formula": "Mn2CoGe", "space_group": "Imm2", "property": "orbital make-up of the electronic states", "method": {"name": "r²SCAN, with Löwdin's projections of the states", "program": "our DFT code", "known_error": "In our tests on 61 crystals, our DFT code and VASP agreed within 0.05 eV on a centre and 1 point on a share nine times in ten, but another choice of orbitals often changes a share by 10 to 60% of itself, and typically moves a centre by 0.1 eV, or by 0.3 for an early metal's d and 0.7 for a metal's p."}, "notes": ["Our DFT code projects the states on free atoms' orbitals, made orthogonal by Löwdin's method, and our own script averages over energy, so counts and shares are approximate.", "A shell's centre is the mean energy of the middle 80% of its filled states, over all its element's atoms, and its marks are the means around their 10% and 90% points. Its count includes its share of the bonds, so a formally empty shell has one too.", "Energies are from the Fermi level, and states are counted down to −12 eV, or −17 for Ge 4s and Ge 4p. A shell may have gaps between its marks, so its centre is a mean and needn't be a level. Weight in a distant band can pull a mark far out, and the centre too.", "Densities of states are of both spins, and are converged to about 5%, except beside narrow peaks and in dips. Those at the Fermi level are averaged over about 0.1 eV, so beside a steep edge they take in its tail.", "The rest of the states lies in shells that aren't named, such as most elements' outer s, or in no orbital, as between the atoms. Most metals' empty p shells aren't projected on, so their neighbours' counts and shares take in part of that weight.", "The remaining notes are on the crystal's structure and ground state.", "r²SCAN puts the magnetic metals Cr, Fe and Co too low in energy beside many of their compounds, so one that has been made can seem unstable, most of all where that element is among its competing phases.", "r²SCAN can give a metal moments that are too large, or that the real one lacks, and can choose the wrong order.", "r²SCAN's large moments on Mn made several metals' volumes over 5% too large in our tests."], "caution": "The crystal's structure or ground state is in some doubt; see the notes after the results.", "structure": {"cell": {"a": 3.333, "b": 3.971, "c": 7.92}, "sites": [["Mn", "2a", 0, 0, 0], ["Mn", "2b", 0, 0.5, 0.2506], ["Co", "2a", 0, 0, 0.5024], ["Ge", "2b", 0, 0.5, 0.7565]], "relaxed_in": "r²SCAN", "starting_structure": "a calculated one from the Materials Project"}, "values": {"filled_shells": {"Mn 3d": {"electrons_per_atom": 5.7, "centre_eV": -3.13, "lower_mark_eV": -5.0, "upper_mark_eV": -1.2}, "Co 3d": {"electrons_per_atom": 7.8, "centre_eV": -2.79, "lower_mark_eV": -4.7, "upper_mark_eV": -1.3}, "Ge 4s": {"electrons_per_atom": 1.5, "centre_eV": -9.99, "lower_mark_eV": -11.6, "upper_mark_eV": -4.3}, "Ge 4p": {"electrons_per_atom": 3.4, "centre_eV": -4.51, "lower_mark_eV": -6.8, "upper_mark_eV": -1.4}}, "states_at_the_fermi_level_per_eV_per_atom": 0.56, "mean_states_per_eV_per_atom_in_ranges_from_the_fermi_level": {"−1.5 to 0 eV": 0.46, "−0.3 to 0 eV": 0.47, "0 to 0.3 eV": 0.52, "0 to 1.5 eV": 0.9}, "shares_at_the_fermi_level_percent": {"Mn 3d": 51, "Co 3d": 23, "Ge 4p": 11, "Ge 4s": 2, "the rest": 13}, "states_at_the_fermi_level_per_eV_per_atom_of_its_element": {"Mn 3d": 0.57, "Co 3d": 0.51, "Ge 4s": 0.054, "Ge 4p": 0.25}}, "ground_state": {"method": "r²SCAN", "program": "our DFT code", "energy_above_hull_meV_per_atom": 76, "magnetic_order": "antiferromagnetic"}, "notes_on_the_results": {"notes": ["Within 1.5 eV of the Fermi level the density of states, per eV and atom and averaged over about 0.1 eV, is highest (1.27) at the upper end of that range. Within 1.5 eV of the Fermi level it is lowest (0.38) at −1.05 eV.", "The remaining notes are on the crystal's structure and ground state.", "The crystal's relaxation began in space group F-43m with 4 atoms in the primitive cell, and didn't keep that symmetry.", "Against the structure on which the magnetic orders were first compared, the lowest one's relaxation strains the crystal by up to 27.9%."]}, "run_times": {"this_property": ["Our DFT code, r²SCAN single point with density of states (8 atoms, 495 k-points, 3,060-point k-mesh for the density of states, spin-polarised): 52 s on 16 vCPUs (AMD EPYC)."]}}